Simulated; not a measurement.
{"formula": "Zr2TiZn6", "space_group": "P6/mmm", "property": "electric field gradients and quadrupole couplings", "method": {"name": "r²SCAN", "program": "dft", "known_error": "In our tests on 74 crystals, none a known magnet or with a U, 83 quadrupole couplings lay typically 10% from the measured ones, but small ones can be far off, and in four salts with nearly degenerate d orbitals Fe's Mössbauer splittings were mostly 1.6 to 3 times too large."}, "notes": ["The gradients are for atoms at rest. Vzz is the tensor's principal value of largest size. A coupling is the size of eQVzz/h, for the isotope's tabulated quadrupole moment Q (Stone, IAEA, INDC(NDS)-0833, 2021).", "The gradients are those of the magnetic state, whose order, uneven filling of the orbitals or slight distortion can give a site a gradient or an asymmetry that the structure's symmetry forbids. Where it makes a site's atoms differ, the largest is given. An NQR line leaves out the hyperfine field of that order, which would split it.", "The remaining notes are on the crystal's structure and ground state.", "r²SCAN can give a metal moments that are too large, or that the real one lacks, and can choose the wrong order."], "caution": "Some of these results are doubtful; see the notes after them.", "values": {"sites": {"Zr": {"Vzz_1e21_V_per_m2": -12.1, "asymmetry": 0.03, "isotope": "91Zr", "quadrupole_coupling_size_MHz": 51.3, "highest_NQR_line_MHz": 15.4}, "Ti": {"Vzz_1e21_V_per_m2": -5.37, "asymmetry": 0.06, "isotope": "49Ti", "quadrupole_coupling_size_MHz": 32.1, "highest_NQR_line_MHz": 6.87}, "Zn": {"Vzz_1e21_V_per_m2": 5.52, "asymmetry": 0.41, "Vzz_axis": "along c", "isotope": "67Zn", "quadrupole_coupling_size_MHz": 16.3, "highest_NQR_line_MHz": 4.73}}}, "structure": {"cell": {"a": 7.414, "c": 3.096}, "sites": [["Zr", "2c", "1/3", "2/3", 0], ["Ti", "1a", 0, 0, 0], ["Zn", "6k", 0.3292, 0, 0.5]], "relaxed_in": "r²SCAN", "starting_structure": "a calculated one from the Alexandria database"}, "ground_state": {"method": "r²SCAN", "program": "dft", "energy_above_hull_meV_per_atom": 61, "magnetic_order": "antiferromagnetic"}, "notes_on_the_results": {"notes": ["At Zr and Ti, a coarser mesh of k-points may change the gradient by up to a quarter, or by 0.04 × 10²¹ V/m² where it is small."]}, "run_times": {"this_property": ["r²SCAN single point with electric field gradients, 2 runs (18 atoms, spin-polarised): 85 s (300 k-points) and 3.7 min (672 k-points) on 16 vCPUs (AMD EPYC)."]}}